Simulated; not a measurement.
{"formula": "Ca4ScTe5", "space_group": "I4/mmm", "property": "Bader charges", "method": {"name": "r²SCAN+rVV10, with Bader's analysis of the density", "program": "our DFT code", "known_error": "In our tests on over 100 crystals, our DFT code's and VASP's mean charges of an element differed by 0.01 e in the median, and by about 0.3 e at most, in perchlorates, where our DFT code's match a calculation with all the electrons."}, "notes": ["A Bader charge is not an oxidation state: in a salt it's usually smaller, and in an alloy it also counts how the atoms share the space.", "Our own script averages the atoms' charges, and gives any maximum of the density on a bond between two like atoms of a non-metal or metalloid to those atoms.", "Electrons between the atoms, as in an electride, count as an atom's unless the density has a maximum there.", "The values leave out spin–orbit coupling."], "structure": {"cell": {"a": 4.408, "c": 31.217}, "sites": [["Ca", "4e", 0, 0, 0.1984], ["Ca", "4e", 0, 0, 0.4014], ["Sc", "2a", 0, 0, 0], ["Te", "2b", 0, 0, 0.5], ["Te", "4e", 0, 0, 0.0955], ["Te", "4e", 0, 0, 0.3005]], "relaxed_in": "r²SCAN+rVV10", "starting_structure": "a calculated one from the Alexandria database"}, "values": {"mean_charges_e": {"Ca": 1.45, "Sc": 1.58, "Te": -1.48}, "mean_basin_volumes_Å3": {"Ca": 14.4, "Sc": 14.0, "Te": 46.4}}, "ground_state": {"method": "r²SCAN+rVV10", "program": "our DFT code", "energy_above_hull_meV_per_atom": 50, "magnetic_order": "none"}, "run_times": {"this_property": ["Our DFT code, r²SCAN+rVV10 single point with Bader charges (10 atoms, 288 k-points): 55 s on 4 vCPUs (Intel Xeon)."]}}